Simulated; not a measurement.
{"material": "Pd on 3C-SiC(110)", "family": "contacts to silicon carbide", "design": {"semiconductor": "3C-SiC", "face": "(110)", "contact": "Pd"}, "name": "Pd on 3C-SiC(110)", "semiconductor": "3C-SiC", "semiconductor_face": "(110)", "contact": "Pd", "contact_structure": "fcc", "contact_space_group": "Fm-3m", "spin": "none, so any magnetic order is left out", "terminating_element": null, "segregated_element": null, "method": "Periodic cells of alternating semiconductor and contact, each with two interfaces and its own orientation of the contact, which takes the strain. The learned potential PET-MAD chose each cell's endings and arrangement. Our DFT code then relaxed all but the semiconductor's middle in r²SCAN (PAW, 480 eV). A barrier joins r²SCAN's Fermi level to the bulk's HSE06 band edges through the electrostatic potential in that middle, with spin–orbit coupling in the valence edge. It and the interface energy are means of the cell's two interfaces. The interface energy is against the bulk semiconductor and the strained contact, whose strain energy is the learned potential's, at the chemical potentials given, which are in the middle of any range that is left free, and against the pure element for any added atoms. That with no reservoir has each cell at the potentials that favour it least, of those that the two crystals allow. A relaxation has settled once its forces are under 0.12 eV/Å and the next step promises under 0.03 eV, or once they are under 0.35 eV/Å and two steps have gained under 0.03 eV.", "check_against_measurements": {"summary": "This method failed its comparison with measurements on such contacts. Against 8 published barriers of cleanly laid or reacted contacts on bare 6H-SiC, it was 0.39 eV off (root mean square), and 0.18 eV too high on average. Seven more, on oxygen-covered 3C-SiC, were 0.71 eV too low. Over all 15, the difference between two contacts was 0.51 eV off, which is worse than the 0.41 eV of predicting none, and had the right sign in only 12 of 23 pairs that differ by 0.2 eV or more. Most compounds, and interface energies, are unchecked. The calculated gaps are 0.11 to 0.14 eV under the measured ones in Hara's thesis (Kyoto University). So these values are this method's, and aren't known to be a real contact's.", "properties": {}}, "notes": ["every interface is clean and at 0 K; the search lets the outer 3 to 4 Å of each crystal mix, which for a reactive metal can take up most or all of the contact, as that may be only 11 Å thick", "the search is short and can miss the lowest arrangement, and the barriers have no image lowering or band bending", "the k-mesh is shifted to leave out the zone's centre, so states at a band's very edge aren't sampled; a negative barrier means that the Fermi level lies in the band, and its size is rough", "VASP supplied the band edges' small steps from the k-mesh to the true extrema, and the spin–orbit shift"], "caution": "Some of these results are doubtful; see the notes after them.", "electron_barrier_eV": 0.71, "hole_barrier_eV": 1.51, "hse06_band_gap_eV": 2.22, "interface_energy_J_per_m2": 0.0, "interface_energy_with_no_reservoir_J_per_m2": 0.43, "values_are": "means over the cells", "cells_without_a_result": 0, "barrier_standard_error_eV": 0.31, "barrier_standard_error_is": "from the difference between a cell's two interfaces", "chemical_potentials_against_the_elements_eV": {"Si": -0.36, "C": -0.36, "Pd": 0.0}, "cells": [{"contact_face": "(110)", "contact_strains_percent": [-3.5, -3.5], "area_angstrom2": 40.2, "formula": "C42Pd35Si48", "electron_barrier_eV": 0.71, "hole_barrier_eV": 1.51, "interface_energy_J_per_m2": 0.0, "rough_electron_barriers_at_the_semiconductors_upper_and_lower_faces_from_the_field_in_its_middle_eV": [0.4, 1.02], "k_mesh": [6, 4, 1], "largest_force_eV_per_angstrom": 0.044, "relaxation_settled": true, "thickest_mixed_layer_angstrom": 3.7, "contact_atoms": 35, "contact_atoms_over_3.6_angstrom_from_the_semiconductors": 7, "structure_from_the_learned_potential": {"lattice_angstrom": [[3.079, 4.354, 0.0], [-6.157, 4.354, 0.0], [2.303, 0.283, 36.686]], "species": ["Pd", "Pd", "Pd", "Pd", "Si", "Si", "Pd", "Pd", "Si", "Pd", "Pd", "Pd", "Si", "C", "Pd", "Pd", "C", "Si", "Si", "Si", "C", "C", "Si", "Si", "C", "C", "C", "Si", "Si", "C", "Si", "C", "Si", "C", "Si", "C", "Si", "C", "Si", "C", "Si", "C", "Si", "C", "Si", "C", "Si", "C", "Si", "C", "Si", "C", "Si", "C", "Si", "C", "Si", "C", "Si", "C", "Si", "C", "Si", "C", "Si", "C", "Si", "C", "Si", "C", "Si", "C", "Si", "C", "Si", "C", "Si", "Si", "C", "Si", "C", "C", "Si", "C", "C", "Si", "C", "Si", "C", "Si", "Si", "C", "Si", "C", "C", "C", "Si", "Si", "Si", "Pd", "Pd", "Si", "Pd", "Pd", "Pd", "Pd", "Pd", "Pd", "Si", "Pd", "Pd", "Pd", "Pd", "Pd", "Pd", "Pd", "Pd", "Pd", "Pd", "Pd", "Pd", "Pd", "Pd", "Pd", "Pd"], "cartesian_positions_angstrom": [[-3.638, 4.648, -14.121], [-0.44, 2.395, -14.052], [-1.908, 6.71, -14.095], [0.898, 4.69, -14.014], [-4.187, 6.978, -13.549], [-2.696, 2.492, -13.097], [-5.978, 4.494, -12.563], [-1.432, 4.464, -12.458], [-3.801, 5.114, -11.76], [1.264, 2.951, -11.386], [-1.218, 6.957, -11.22], [-1.298, 2.002, -11.001], [-0.009, 0.01, -10.123], [-4.61, 5.46, -10.019], [-2.566, 4.475, -9.949], [0.003, 4.761, -9.847], [-3.079, 7.637, -8.528], [-1.53, 6.512, -8.508], [1.547, 2.197, -8.499], [-1.568, 2.189, -8.475], [-0.005, 3.216, -8.422], [-3.094, 3.222, -8.359], [0.014, 0.006, -6.953], [-0.009, 4.347, -6.938], [-4.614, 5.453, -6.939], [1.545, 5.415, -6.937], [-1.549, 5.442, -6.924], [-3.085, 4.363, -6.909], [-1.537, 6.534, -5.392], [-3.078, 3.263, -5.372], [-4.622, 6.537, -5.395], [-3.075, 7.623, -5.401], [-1.537, 2.173, -5.398], [-0.005, 3.267, -5.379], [-3.079, 4.354, -3.848], [-1.539, 5.442, -3.848], [-6.157, 4.354, -3.848], [-4.618, 5.442, -3.848], [0.0, 4.354, -3.848], [-1.539, 1.088, -3.848], [-1.539, 6.531, -2.309], [-3.079, 3.265, -2.309], [-4.618, 6.531, -2.309], [-3.079, 7.619, -2.309], [-1.539, 2.177, -2.309], [0.0, 3.265, -2.309], [-3.079, 4.354, -0.77], [-1.539, 5.442, -0.77], [-6.157, 4.354, -0.77], [-4.618, 5.442, -0.77], [0.0, 4.354, -0.77], [-1.539, 1.088, -0.77], [-1.539, 6.531, 0.77], [-3.079, 3.265, 0.77], [-4.618, 6.531, 0.77], [-3.079, 7.619, 0.77], [-1.539, 2.177, 0.77], [0.0, 3.265, 0.77], [-3.079, 4.354, 2.309], [-1.539, 5.442, 2.309], [-6.157, 4.354, 2.309], [-4.618, 5.442, 2.309], [0.0, 4.354, 2.309], [-1.539, 1.088, 2.309], [-1.539, 6.531, 3.848], [-3.079, 3.265, 3.848], [-4.618, 6.531, 3.848], [-3.079, 7.619, 3.848], [-1.539, 2.177, 3.848], [0.0, 3.265, 3.848], [-3.081, 4.351, 5.395], [-1.54, 5.44, 5.401], [-6.156, 4.354, 5.379], [-4.618, 5.44, 5.382], [0.0, 4.353, 5.389], [-1.539, 1.089, 5.39], [1.542, 2.176, 6.912], [-1.541, 2.178, 6.928], [-3.078, 7.615, 6.914], [-1.541, 6.528, 6.941], [0.0, 3.265, 6.934], [-3.08, 3.262, 6.952], [-0.003, 0.018, 8.424], [-4.612, 5.431, 8.439], [-1.546, 1.092, 8.467], [0.007, 4.347, 8.481], [-1.539, 5.424, 8.515], [-3.083, 4.341, 8.506], [-3.094, 7.636, 9.938], [-4.6, 6.504, 9.973], [-1.559, 6.577, 9.997], [0.001, 3.233, 9.998], [-1.54, 2.156, 10.024], [-3.071, 3.24, 10.066], [-4.583, 5.44, 11.492], [1.569, 5.381, 11.508], [-6.094, 4.348, 11.517], [0.242, 4.093, 11.636], [-3.279, 4.078, 11.787], [-2.446, 6.338, 12.189], [1.075, 2.427, 13.149], [-1.322, 1.766, 13.239], [-1.297, 4.2, 13.281], [-3.524, 2.646, 13.753], [-2.87, 8.489, 13.938], [-3.451, 5.196, 14.825], [0.878, 4.772, 15.0], [-0.569, 2.535, 15.342], [-2.114, 6.951, 15.697], [-2.962, 2.772, 16.514], [-1.335, 4.862, 16.555], [1.806, 2.687, 16.612], [0.382, 0.424, 16.608], [-3.573, 4.854, 18.174], [-0.553, 2.694, 18.074], [-2.045, 7.016, 18.145], [0.996, 4.893, 17.988], [-2.792, 2.666, 19.579], [0.21, 0.544, 19.521], [-1.258, 4.834, 19.574], [1.745, 2.715, 19.522], [1.037, 4.858, 21.03], [-2.096, 7.05, 20.89], [-0.468, 2.702, 21.063], [-3.646, 4.859, 21.06]]}, "structure_relaxed_in_r2scan": {"lattice_angstrom": [[3.079, 4.354, 0.0], [-6.157, 4.354, 0.0], [2.326, 0.28, 36.69]], "species": ["Pd", "Pd", "Pd", "Pd", "Si", "Si", "Pd", "Pd", "Si", "Pd", "Pd", "Pd", "Si", "C", "Pd", "Pd", "C", "Si", "Si", "Si", "C", "C", "Si", "Si", "C", "C", "C", "Si", "Si", "C", "Si", "C", "Si", "C", "Si", "C", "Si", "C", "Si", "C", "Si", "C", "Si", "C", "Si", "C", "Si", "C", "Si", "C", "Si", "C", "Si", "C", "Si", "C", "Si", "C", "Si", "C", "Si", "C", "Si", "C", "Si", "C", "Si", "C", "Si", "C", "Si", "C", "Si", "C", "Si", "C", "Si", "Si", "C", "Si", "C", "C", "Si", "C", "C", "Si", "C", "Si", "C", "Si", "Si", "C", "Si", "C", "C", "C", "Si", "Si", "Si", "Pd", "Pd", "Si", "Pd", "Pd", "Pd", "Pd", "Pd", "Pd", "Si", "Pd", "Pd", "Pd", "Pd", "Pd", "Pd", "Pd", "Pd", "Pd", "Pd", "Pd", "Pd", "Pd", "Pd", "Pd", "Pd"], "cartesian_positions_angstrom": [[-3.647, 4.657, -14.104], [-0.463, 2.398, -14.05], [-1.918, 6.707, -14.08], [0.865, 4.696, -14.016], [-4.2, 6.985, -13.578], [-2.715, 2.478, -13.076], [-6.026, 4.5, -12.575], [-1.457, 4.443, -12.447], [-3.845, 5.054, -11.733], [1.287, 2.928, -11.388], [-1.281, 6.91, -11.226], [-1.314, 2.018, -10.976], [-0.028, 0.011, -10.111], [-4.659, 5.492, -10.014], [-2.588, 4.469, -9.923], [-0.009, 4.73, -9.881], [-3.066, 7.637, -8.522], [-1.525, 6.506, -8.513], [1.563, 2.2, -8.482], [-1.552, 2.181, -8.473], [0.005, 3.216, -8.406], [-3.081, 3.203, -8.338], [0.023, 0.002, -6.948], [-0.002, 4.354, -6.934], [-4.605, 5.454, -6.933], [1.555, 5.412, -6.939], [-1.541, 5.444, -6.922], [-3.079, 4.37, -6.905], [-1.534, 6.537, -5.39], [-3.072, 3.262, -5.373], [-4.616, 6.538, -5.393], [-3.071, 7.622, -5.397], [-1.532, 2.174, -5.399], [0.001, 3.267, -5.381], [-3.079, 4.354, -3.848], [-1.539, 5.442, -3.848], [-6.157, 4.354, -3.848], [-4.618, 5.442, -3.848], [0.0, 4.354, -3.848], [-1.539, 1.088, -3.848], [-1.539, 6.531, -2.309], [-3.079, 3.265, -2.309], [-4.618, 6.531, -2.309], [-3.079, 7.619, -2.309], [-1.539, 2.177, -2.309], [0.0, 3.265, -2.309], [-3.079, 4.354, -0.77], [-1.539, 5.442, -0.77], [-6.157, 4.354, -0.77], [-4.618, 5.442, -0.77], [0.0, 4.354, -0.77], [-1.539, 1.088, -0.77], [-1.539, 6.531, 0.77], [-3.079, 3.265, 0.77], [-4.618, 6.531, 0.77], [-3.079, 7.619, 0.77], [-1.539, 2.177, 0.77], [0.0, 3.265, 0.77], [-3.079, 4.354, 2.309], [-1.539, 5.442, 2.309], [-6.157, 4.354, 2.309], [-4.618, 5.442, 2.309], [0.0, 4.354, 2.309], [-1.539, 1.088, 2.309], [-1.539, 6.531, 3.848], [-3.079, 3.265, 3.848], [-4.618, 6.531, 3.848], [-3.079, 7.619, 3.848], [-1.539, 2.177, 3.848], [0.0, 3.265, 3.848], [-3.081, 4.352, 5.394], [-1.539, 5.441, 5.402], [-6.156, 4.355, 5.378], [-4.618, 5.442, 5.383], [0.001, 4.352, 5.389], [-1.539, 1.09, 5.39], [1.543, 2.178, 6.913], [-1.54, 2.179, 6.928], [-3.078, 7.62, 6.915], [-1.541, 6.532, 6.941], [0.0, 3.266, 6.932], [-3.079, 3.264, 6.948], [-0.002, 0.022, 8.431], [-4.61, 5.435, 8.436], [-1.545, 1.094, 8.463], [0.006, 4.35, 8.478], [-1.538, 5.43, 8.508], [-3.078, 4.347, 8.5], [-3.097, 7.636, 9.945], [-4.602, 6.513, 9.968], [-1.555, 6.58, 9.995], [0.002, 3.239, 9.992], [-1.538, 2.162, 10.015], [-3.066, 3.249, 10.057], [-4.589, 5.437, 11.468], [1.562, 5.39, 11.501], [-6.1, 4.348, 11.535], [0.247, 4.093, 11.63], [-3.279, 4.093, 11.769], [-2.393, 6.332, 12.204], [1.083, 2.432, 13.141], [-1.326, 1.755, 13.234], [-1.296, 4.206, 13.281], [-3.502, 2.688, 13.76], [-2.854, 8.498, 13.936], [-3.467, 5.2, 14.838], [0.876, 4.769, 14.984], [-0.578, 2.531, 15.33], [-2.118, 6.941, 15.697], [-2.972, 2.75, 16.52], [-1.346, 4.845, 16.555], [1.795, 2.684, 16.607], [0.366, 0.417, 16.598], [-3.589, 4.843, 18.178], [-0.55, 2.687, 18.077], [-2.06, 7.006, 18.138], [0.998, 4.886, 17.98], [-2.791, 2.65, 19.574], [0.206, 0.54, 19.538], [-1.267, 4.819, 19.578], [1.742, 2.713, 19.536], [1.036, 4.861, 21.03], [-2.098, 7.035, 20.884], [-0.468, 2.706, 21.089], [-3.654, 4.843, 21.098]]}}], "notes_on_the_results": {"notes": ["in its cell the two crystals have mixed, so the interface isn't abrupt: the barrier there is that of the mixed layer found, and not of the contact's own crystal and face, and the interface energy includes the heat of that reaction, as far as this thin cell and short search let it go", "the search could add or remove atoms at the chemical potentials given, as if from a reservoir, and the interface energy includes what that gained; had the two crystals been their only source, with pure elements left over, the same cells would give 0.43 J/m², or less if those elements reacted in turn"]}, "run_times": ["structure search with the learned potential PET-MAD, 3 runs (125 to 214 atoms): 542 to 1,139 s each on 16 vCPUs (AMD EPYC, Intel Xeon).", "r²SCAN relaxation in our DFT code (125 atoms): 125 s on 16 vCPUs (AMD EPYC).", "r²SCAN single point in our DFT code (125 atoms): 543 s on 16 vCPUs (AMD EPYC)."]}